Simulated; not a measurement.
{"formula": "HgCdOSe", "space_group": "Pca2_1", "property": "Seebeck coefficient against doping and temperature", "of": {"carriers": "electrons"}, "method": {"name": "Boltzmann equation at a constant relaxation time, on r²SCAN's bands with spin–orbit coupling", "program": "The DFT code and BoltzTraP2 26.3.1", "known_error": "In our tests on six undoped semimetals at 300 K, it had the wrong sign in four, and missed the measured coefficients by 9 to 177 μV/K. In later tests with the DFT code on ScAs and WSi₂, whose bands overlap by over 1 eV, it had the right signs, and missed their small coefficients by up to 7 μV/K. In our tests on 18 doped crystals with gaps under 1 eV in r²SCAN, it missed 76 measured coefficients by 24 μV/K in the median, and nine in ten by under 100."}, "notes": ["BoltzTraP2 interpolated the bands from 232 k-points that symmetry leaves distinct, and misses further points near the edges by about 1 meV.", "Each mass is that of one parabolic band with as many electrons and the same conductivity or Seebeck coefficient. Those are of the electrons alone, and count the undoped crystal's own among them.", "The values without an axis are for grains of all orientations side by side.", "While one sign of carrier conducts, the coefficient depends on how the relaxation time changes with energy, and not on its length. The second set of values has scattering in proportion to the density of states, which in doped crystals missed measurements by more, nearly always falling short, and sometimes had the wrong sign. Among undoped semimetals it had the measured sign in CoSi, NbP, NbAs, TaAs and ScAs, but on r²SCAN's bands not in Fe₂VAl.", "Doping only moves the Fermi level in the static crystal's bands, which is crude at 10²¹ per cm³. Phonon drag and polarons are left out, and whether the crystal can be so doped or so heated isn't calculated."], "caution": "Some of these results are doubtful; see the notes after them.", "values": {"net_doping_per_cm3": [1e+18, 1e+19, 1e+20, 1e+21], "seebeck_coefficient_microvolt_per_K": {"300 K": [-39, -44, -20, null], "600 K": [-50, -55, -40, null], "900 K": [-58, -62, -58, null]}, "seebeck_coefficient_with_scattering_by_density_of_states_microvolt_per_K": {"300 K": [-35, -18, -2, null], "600 K": [-30, -25, -4, null], "900 K": [-28, -26, -8, null]}, "seebeck_coefficient_by_axis_microvolt_per_K": {"a": {"300 K": [-35, -39, -18, null], "600 K": [-47, -51, -37, null], "900 K": [-57, -59, -54, null]}, "b": {"300 K": [-48, -51, -22, null], "600 K": [-64, -67, -43, null], "900 K": [-77, -78, -62, null]}, "c": {"300 K": [-36, -45, -20, null], "600 K": [-41, -50, -40, null], "900 K": [-44, -50, -57, null]}}, "conductivity_over_relaxation_time_1e18_per_ohm_m_s": {"300 K": [2.3, 3.0, 14, null], "600 K": [4.3, 4.7, 14, null], "900 K": [6.6, 6.9, 14, null]}, "conductivity_over_relaxation_time_by_axis_1e18_per_ohm_m_s": {"a": {"300 K": [2.8, 3.4, 14, null], "600 K": [4.7, 5.1, 14, null], "900 K": [6.9, 7.2, 13, null]}, "b": {"300 K": [1.9, 2.5, 14, null], "600 K": [3.8, 4.2, 14, null], "900 K": [6.1, 6.5, 14, null]}, "c": {"300 K": [2.3, 2.9, 14, null], "600 K": [4.3, 4.7, 14, null], "900 K": [6.8, 7.1, 14, null]}}, "undoped_seebeck_coefficient_microvolt_per_K": {"300 K": -37, "600 K": -49, "900 K": -58}, "undoped_seebeck_coefficient_with_scattering_by_density_of_states_microvolt_per_K": {"300 K": -37, "600 K": -31, "900 K": -29}, "undoped_seebeck_coefficient_by_axis_microvolt_per_K": {"a": {"300 K": -34, "600 K": -47, "900 K": -56}, "b": {"300 K": -46, "600 K": -63, "900 K": -76}, "c": {"300 K": -34, "600 K": -40, "900 K": -43}}, "undoped_conductivity_over_relaxation_time_1e18_per_ohm_m_s": {"300 K": 2.3, "600 K": 4.2, "900 K": 6.6}, "undoped_conductivity_over_relaxation_time_by_axis_1e18_per_ohm_m_s": {"a": {"300 K": 2.7, "600 K": 4.6, "900 K": 6.9}, "b": {"300 K": 1.8, "600 K": 3.7, "900 K": 6.1}, "c": {"300 K": 2.2, "600 K": 4.3, "900 K": 6.8}}, "undoped_carriers_of_each_sign_per_cm3": {"300 K": 7.9e+18, "600 K": 1.9e+19, "900 K": 3.5e+19}, "fermi_level_above_the_conduction_band_bottom_eV": {"300 K": [0.14, 0.18, 0.56, null], "600 K": [0.22, 0.25, 0.55, null], "900 K": [0.31, 0.32, 0.54, null]}, "conductivity_mass_in_electron_masses": {"300 K": [0.1, 0.11, 0.2, null], "600 K": [0.13, 0.14, 0.21, null], "900 K": [0.16, 0.16, 0.21, null]}, "seebeck_mass_in_electron_masses": {"300 K": [0.082, 0.085, 0.14, null], "600 K": [0.097, 0.099, 0.14, null], "900 K": [0.11, 0.12, 0.15, null]}, "highest_power_factor_over_relaxation_time_1e10_W_per_m_K2_s": {"300 K": 0.63, "600 K": 2.2, "900 K": 4.5}, "doping_at_that_power_factor_per_cm3": {"300 K": 2e+19, "600 K": 6e+19, "900 K": 1e+20}, "seebeck_coefficient_at_that_power_factor_microvolt_per_K": {"300 K": -40, "600 K": -49, "900 K": -56}, "overlap_of_these_bands_eV": 0.07}, "structure": {"cell": {"a": 6.701, "b": 7.968, "c": 6.433}, "sites": [["Hg", "4a", 0.0278, 0.141, 0], ["Cd", "4a", 0.1232, 0.5764, 0.1081], ["O", "4a", 0.0877, 0.5959, 0.4464], ["Se", "4a", 0.0694, 0.1651, 0.4222]], "relaxed_in": "r²SCAN", "starting_structure": "a calculated one from the Open Quantum Materials Database"}, "ground_state": {"method": "r²SCAN", "program": "dft", "energy_above_hull_meV_per_atom": 127, "magnetic_order": "none"}, "notes_on_the_results": {"notes": ["The undoped crystal's own electrons and holes change the coefficient by 10 μV/K or more up to 10¹⁸ per cm³ at 300 K, up to 10¹⁹ at 600 K and up to 10¹⁹ at 900 K, and the second set's often at heavier doping and lower temperature too. Those values hang on the overlap, and on giving electrons and holes the same relaxation time. r²SCAN can close a real gap. HSE06 gives these bands a gap of 0.16 eV.", "The bands have an overlap of 0.07 eV, against an overlap of 0.06 eV without spin–orbit coupling. A narrow gap or an overlap can change much with the method, and these results with it.", "Within 0.3 eV of their bottom, the conduction bands have minima at Γ (one valley).", "If the real crystal has a gap, even HSE06 may leave it too narrow or closed, since the structure was relaxed without one, which can move the bonds that set it.", "The undoped values hang on the overlap, and the coefficient above all on the assumption that electrons and holes have the same relaxation time.", "A null Seebeck coefficient at one doping is where the Fermi level would lie over 0.5 eV beyond the overlap, which wasn't calculated.", "The highest power factor is sought among the dopings of 10¹⁷ to 10²¹ per cm³ that give the coefficient the carriers' own sign, and leave the Fermi level within 0.5 eV of the overlap. At 900 K it is still rising at one of those limits. At 300, 600 and 900 K its coefficient is under 100 μV/K in size, so the carriers' own conduction of heat would leave a poor thermoelectric.", "The remaining notes are on the crystal's structure and ground state.", "The ground state's bands, in r²SCAN, touch or overlap only slightly, and that functional can close a real gap."]}, "run_times": {"this_property": ["r²SCAN+SOC single point with band energies, 4 runs (16 atoms, 150 k-points): from 81 s (bands at 30 k-points) to 4.0 min (bands at 164 k-points) on 16 vCPUs (Intel Xeon), summing to 10 min.", "BoltzTraP2, band interpolation and Boltzmann transport (16 atoms, 18 bands, 232 irreducible k-points): 10 s on 4 vCPUs (AMD EPYC).", "BoltzTraP2, band interpolation and search for valleys (16 atoms, 18 bands, 232 irreducible k-points): 6 s on 4 vCPUs (AMD EPYC).", "Together these used 2.8 vCPU-hours."]}}